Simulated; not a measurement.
{"formula": "BaCuIO6", "space_group": "P312", "property": "relaxed structure and formation energy", "method": {"name": "r²SCAN", "program": "dft", "known_error": "On oxides and halides in our tests, it missed measured formation enthalpies by 0.07 eV per atom and volumes by 1% on average. Its competing phases and elements may have used any of our builds. Put on one zero, their energies agreed within 0.13 meV per atom in nine of ten, but about one magnetic run in fifty ended in another state."}, "notes": ["A learned potential took the relaxation's first steps, and DFT finished it. No distortion of lower symmetry was looked for, except any that an order of spins or orbitals brings, so the crystal may be unstable against one.", "The values with spin–orbit coupling rest on a further run, with no atom moved and the spins started along c. All the others leave it out.", "The hull is built from a list of measured and predicted phases of these elements, in the same method. Most of those were relaxed by a learned potential and then loosely by DFT, which in a few left the potential's cell as it was.", "In our tests the cohesive energies of 22 transition metals missed by 0.4 eV per atom on average, and a compound carries its elements' errors in proportion.", "The formation energy is relative to bcc Ba, fcc Cu, solid I₂ and O₂ molecules.", "Our list of phases has no other structure of this formula, so none was compared.", "Its gap is called direct or indirect in the zone of the magnetic cell, which is twice as large as the crystal's primitive cell and folds its bands.", "r²SCAN can choose the wrong magnetic order, or give one to a crystal that really has none."], "caution": "Some of these results are doubtful; see the notes after them.", "values": {"formation_energy_eV_per_atom": -1.176, "energy_above_hull_meV_per_atom": 0, "cohesive_energy_eV_per_atom": 3.87, "band_gap_eV": 1.35, "gap_is_direct": false, "least_direct_gap_eV": 1.41, "density_g_per_cm3": 5.27, "volume_Å3_per_atom": 14.84, "magnetic_order": "antiferromagnetic", "kind_of_order_is_decided_in_this_method": true, "net_moment_μB_per_formula_unit": 0.0, "formation_energy_with_spin_orbit_eV_per_atom": -1.167, "band_gap_with_spin_orbit_eV": 1.34, "dimensions_of_bonding": 3, "is_polar": false, "nearest_neighbours_Å": {"I–O": 1.89, "Cu–O": 1.99, "Ba–O": 2.68}, "neighbours": {"Ba": "6 O at 2.68 Å [BaO₆ octahedron, angles 79 to 103°]", "Cu": "6 O at 1.99 Å [CuO₆ octahedron, angles 77 to 98°]", "I": "6 O at 1.89 Å [IO₆ octahedron, angles 82 to 98°]", "O": "1 I at 1.89 Å, 1 Cu at 1.99 Å (I–O–Cu 100°) and 1 Ba at 2.68 Å"}, "lowest_mixture_of_other_formulas": [{"formula": "Ba(IO3)2", "space_group": "C2/c", "share_of_atoms": 0.375, "formation_energy_eV_per_atom": -1.139, "structure_is_from": "the Materials Project"}, {"formula": "Ba5I2O12", "space_group": "Pnma", "share_of_atoms": 0.264, "formation_energy_eV_per_atom": -2.07, "structure_is_from": "the Materials Project"}, {"formula": "Cu3O4", "space_group": "P2_1/c", "share_of_atoms": 0.259, "formation_energy_eV_per_atom": -0.668, "structure_is_by_analogy": true}, {"formula": "O2", "space_group": "C2/m", "share_of_atoms": 0.102, "formation_energy_eV_per_atom": -0.028, "structure_is_from": "the Materials Project"}], "energy_above_that_mixture_meV_per_atom": -26}, "structure": {"cell": {"a": 5.156, "c": 5.801}, "sites": [["Ba", "1a", 0, 0, 0], ["Cu", "1d", "1/3", "2/3", 0.5], ["I", "1f", "2/3", "1/3", 0.5], ["O", "6l", 0.3898, 0.0154, 0.6866]], "relaxed_in": "r²SCAN", "before_relaxation": {"source": "a calculated one from the Alexandria database", "space_group": "P312", "cell": {"a": 5.253, "c": 5.816}, "sites": [["Ba", "1a", 0, 0, 0], ["Cu", "1d", "1/3", "2/3", 0.5], ["I", "1f", "2/3", "1/3", 0.5], ["O", "6l", 0.3926, 0.0174, 0.6891]]}}, "notes_on_the_results": {"notes": ["Through its 6 O, Ba shares corners with 6 Cu and 6 I. Through its 6 O, Cu shares edges with 3 I, and corners with 6 Ba. Through its 6 O, I shares edges with 3 Cu, and corners with 6 Ba.", "Without a U, the gap in r²SCAN of a compound with moments on an open d shell can be several times too narrow."]}, "run_times": {"relaxation_and_ground_state": ["The learned potential PET-MAD, first guess at the structure, which DFT may not use (9 atoms): 9 s on 4 vCPUs (AMD EPYC).", "r²SCAN single point, 8 runs: from 5 s (9 atoms, 4×4×4 k-mesh, spin-polarised, light settings) to 57 s (9 atoms, 8×8×8 k-mesh, spin-polarised) on 4 vCPUs, summing to 2.3 min.", "r²SCAN single point (18 atoms, 256 k-points, spin-polarised): 30 s on 16 vCPUs (AMD EPYC).", "r²SCAN relaxation (9 atoms, 81 k-points, spin-polarised, 6 steps): 11 s on 4 vCPUs (AMD EPYC).", "r²SCAN single point with band energies, 2 runs (18 atoms, 256 k-points, spin-polarised): 32 s (bands at 79 k-points) and 41 s (bands at 57 k-points) on 16 vCPUs (AMD EPYC).", "r²SCAN single point with band energies (18 atoms, 24 k-points, bands at 13 k-points, spin-polarised): 27 s on 4 vCPUs (Intel Xeon).", "r²SCAN+SOC single point with band energies (18 atoms, 24 k-points, bands at 13 k-points): 15 s on 16 vCPUs (AMD EPYC).", "Together these used 44 vCPU-minutes."]}}